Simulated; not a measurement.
{"formula": "ZrIr2Zn", "space_group": "Fm-3m", "property": "Mössbauer parameters", "of": {"nucleus": "193Ir"}, "method": {"name": "r²SCAN", "program": "dft", "known_error": "In our tests its isomer shifts missed 7 measured ones by 0.12 mm/s on average, of a range of 2.5, but none was in an alloy."}, "notes": ["The parameters are for atoms at rest. They are calculated with harder PAW data than usual. Velocities are for the γ ray of 73 keV.", "The isomer shift is against Ir metal, from the density at the nucleus by a straight line that is fitted to the measured shifts of 7 sites. So few sites make the known error itself unsure, and five of them are complex ions, which we calculated in salts of our own choice.", "The values leave out spin–orbit coupling."], "values": {"sites": {"Ir": {"isomer_shift_mm_per_s": -0.11, "quadrupole_splitting_mm_per_s": 0}}}, "structure": {"cell": {"a": 6.302}, "sites": [["Zr", "4a", 0, 0, 0], ["Ir", "8c", 0.25, 0.25, 0.25], ["Zn", "4b", 0.5, 0.5, 0.5]], "relaxed_in": "r²SCAN", "starting_structure": "a calculated one from the Materials Project"}, "ground_state": {"method": "r²SCAN", "program": "dft", "energy_above_hull_meV_per_atom": 0, "magnetic_order": "none"}, "notes_on_the_results": {"notes": ["By Löwdin's projections, Ir's d orbitals hold 8.17 electrons. These counts move charge from anions to cations, so they compare only between sites with like neighbours, and to about 0.03 electron."]}, "run_times": {"this_property": ["r²SCAN single point with electric field gradients, 2 runs (4 atoms, 800 eV cutoff): 32 s (18×18×18 k-mesh) and 47 s (25×25×25 k-mesh) on 4 vCPUs (AMD EPYC).", "r²SCAN single point (4 atoms, 15×15×15 k-mesh): 11 s on 4 vCPUs (AMD EPYC).", "Together these used 6.0 vCPU-minutes."]}}